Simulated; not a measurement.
{"formula": "CaIrZn", "space_group": "C2/m", "property": "relaxed structure and formation energy", "method": {"name": "r²SCAN", "program": "our DFT code", "known_error": "On alloys and other crystals with few anions or none in our tests, it missed measured formation enthalpies by 0.05 eV per atom and volumes by 1.5% on average. Its competing phases and elements may have used any of our builds. Put on one zero, their energies agreed within 0.13 meV per atom in nine of ten, but about one magnetic run in fifty ended in another state."}, "notes": ["A learned potential took the relaxation's first steps, and DFT finished it. No distortion of lower symmetry was looked for, except any that an order of spins or orbitals brings, so the crystal may be unstable against one.", "The values with spin–orbit coupling rest on a further run, with no atom moved. All the others leave it out. In our tests on six compounds, our DFT code and VASP differed by 0.01 eV per atom on average in the coupling's effect on the formation energy.", "The hull is built from a list of measured and predicted phases of these elements, in the same method. Most of those were relaxed by a learned potential and then loosely by DFT, which in a few left the potential's cell as it was.", "In our tests the cohesive energies of 22 transition metals missed by 0.4 eV per atom on average, and a compound carries its elements' errors in proportion.", "The states at the Fermi level are averaged over about 0.1 eV.", "The formation energy is relative to fcc Ca, fcc Ir and hcp Zn."], "structure": {"cell": {"a": 10.49, "b": 4.207, "c": 7.127, "beta": 128.32}, "sites": [["Ca", "4i", 0.0723, 0, 0.3168], ["Ir", "4i", 0.3602, 0, 0.3126], ["Zn", "4i", 0.2912, 0, 0.8995]], "relaxed_in": "r²SCAN", "before_relaxation": {"source": "a calculated one, made by putting other elements into a structure from the Materials Project or the Crystallography Open Database and relaxing it with the learned potential PET-OMat", "space_group": "C2/m", "cell": {"a": 10.281, "b": 4.344, "c": 7.166, "beta": 129.64}, "sites": [["Ca", "4i", 0.0674, 0, 0.3152], ["Ir", "4i", 0.3549, 0, 0.3031], ["Zn", "4i", 0.3094, 0, 0.9027]]}}, "values": {"formation_energy_eV_per_atom": -0.445, "energy_above_hull_meV_per_atom": 58, "cohesive_energy_eV_per_atom": 4.01, "band_gap_eV": 0.0, "states_at_fermi_level_per_eV_per_atom": 0.2, "unenhanced_sommerfeld_coefficient_mJ_per_K2_per_mol_of_atoms": 0.47, "density_g_per_cm3": 8.01, "volume_Å3_per_atom": 20.56, "magnetic_order": "none", "formation_energy_with_spin_orbit_eV_per_atom": -0.431, "band_gap_with_spin_orbit_eV": 0.0, "states_at_fermi_level_with_spin_orbit_per_eV_per_atom": 0.21, "dimensions_of_bonding": 3, "is_polar": false, "nearest_neighbours_Å": {"Ir–Ir": 2.45, "Ir–Zn": 2.5, "Ca–Ir": 3.04}, "neighbours": {"Ca": "5 Ir (1 at 3.04, 2 at 3.05 and 2 at 3.10 Å), 6 Zn at 3.10 to 3.40 Å and 4 Ca (2 at 3.62, 1 at 3.75 and 1 at 3.77 Å)", "Ir": "1 Ir at 2.45 Å, 3 Zn (2 at 2.50 and 1 at 2.56 Å) and 5 Ca (1 at 3.04, 2 at 3.05 and 2 at 3.10 Å)", "Zn": "3 Ir (2 at 2.50 and 1 at 2.56 Å), 2 Zn at 2.96 Å and 6 Ca at 3.10 to 3.40 Å"}, "lowest_mixture_of_other_formulas": [{"formula": "Ca2IrZn3", "space_group": "P6_3/mmc", "share_of_atoms": 0.5, "formation_energy_eV_per_atom": -0.436, "structure_is_from": "Alexandria"}, {"formula": "Ca2Ir3Zn", "space_group": "Pmna", "share_of_atoms": 0.5, "formation_energy_eV_per_atom": -0.571, "structure_is_from": "our own calculations"}], "energy_above_that_mixture_meV_per_atom": 58}, "notes_on_the_results": {"notes": ["Another structure of this formula, one from Alexandria in space group Imma, lies 34 meV per atom below the crystal. That structure has a formation energy of −0.479 eV per atom and 17.8 Å³ per atom, and is listed with 6 atoms in its primitive cell. On its own mesh of k-points, that structure's gap is zero in r²SCAN.", "No lower state came from starting with parallel spins.", "Its electrons could fill whole bands, but these overlap the next by at least 1.08 eV."]}, "run_times": {"relaxation_and_ground_state": ["The learned potential PET-MAD, first guess at the structure, which DFT may not use (6 atoms): 11 s on 4 vCPUs (AMD EPYC).", "Our DFT code, r²SCAN single point, 5 runs (6 atoms): from 10 s (288 k-points, light settings) to 20 s (720 k-points) on 4 vCPUs (AMD EPYC), summing to 78 s.", "Our DFT code, r²SCAN relaxation, 2 runs (6 atoms, 360 k-points): 8 s (2 steps) and 10 s (8 steps) on 16 vCPUs (AMD EPYC).", "Our DFT code, r²SCAN single point with band energies (6 atoms, 384 k-points, bands at 477 k-points): 10 s on 16 vCPUs (AMD EPYC).", "Our DFT code, r²SCAN single point with density of states (6 atoms, 196 k-points, 1,568-point k-mesh for the density of states): 8 s on 16 vCPUs (AMD EPYC).", "Our DFT code, r²SCAN+SOC single point with density of states (6 atoms, 196 k-points, 1,568-point k-mesh for the density of states): 30 s on 16 vCPUs (AMD EPYC).", "Together these used 24 vCPU-minutes."]}}